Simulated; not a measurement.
{"formula": "Na8P8O24·6H2O", "space_group": "P-1", "property": "orbital make-up of the electronic states", "method": {"name": "r²SCAN, with Löwdin's projections of the states", "program": "our DFT code", "known_error": "In our tests on 61 crystals, our DFT code and VASP agreed within 0.05 eV on a centre and 1 point on a share nine times in ten, but another choice of orbitals often changes a share by 10 to 60% of itself, and typically moves a centre by 0.1 eV, or by 0.3 for an early metal's d and 0.7 for a metal's p."}, "notes": ["Our DFT code projects the states on free atoms' orbitals, made orthogonal by Löwdin's method, and our own script averages over energy, so counts and shares are approximate.", "A shell's centre is the mean energy of the middle 80% of its filled states, over all its element's atoms, and its marks are the means around their 10% and 90% points. Its count includes its share of the bonds, so a formally empty shell has one too.", "What a shell has below the lowest energy that is counted, as in the 2s bands of N, O and F, is left out, so its count can be short.", "Energies are from the valence-band top, and states are counted down to −12 eV. A shell may have gaps between its marks, so its centre is a mean and needn't be a level. Weight in a distant band can pull a mark far out, and the centre too.", "The shares of the highest filled and the lowest empty state are means over any states that are degenerate with them. Those within 0.3 eV can differ, since a flatter band nearby can outweigh that state.", "The remaining notes are on the crystal's structure and ground state.", "The gap in r²SCAN is typically 20 to 30% too narrow, by our tests."], "caution": "Some of these results are doubtful; see the notes after them.", "structure": {"cell": {"a": 6.569, "b": 10.001, "c": 11.146, "alpha": 104.36, "beta": 101.36, "gamma": 90.88}, "sites": [["Na", "2i", 0.0058, 0.1576, 0.1326], ["Na", "2i", 0.2542, 0.5313, 0.9133], ["Na", "2i", 0.3167, 0.0573, 0.3913], ["Na", "2i", 0.431, 0.2183, 0.7409], ["H", "2i", 0.0407, 0.8806, 0.1462], ["H", "2i", 0.1882, 0.1039, 0.9126], ["H", "2i", 0.2251, 0.3092, 0.533], ["H", "2i", 0.4519, 0.3541, 0.5329], ["H", "2i", 0.463, 0.9754, 0.1219], ["H", "2i", 0.4579, 0.842, 0.0114], ["P", "2i", 0.0892, 0.7244, 0.3084], ["P", "2i", 0.1791, 0.8587, 0.5884], ["P", "2i", 0.2768, 0.4793, 0.1979], ["P", "2i", 0.4689, 0.7461, 0.761], ["O", "2i", 0.0224, 0.8869, 0.6688], ["O", "2i", 0.0459, 0.0897, 0.9224], ["O", "2i", 0.0549, 0.7698, 0.4514], ["O", "2i", 0.0877, 0.3908, 0.1251], ["O", "2i", 0.1203, 0.3204, 0.7726], ["O", "2i", 0.2222, 0.5914, 0.3172], ["O", "2i", 0.223, 0.8307, 0.282], ["O", "2i", 0.3163, 0.9731, 0.5769], ["O", "2i", 0.3206, 0.738, 0.6262], ["O", "2i", 0.3424, 0.7366, 0.8568], ["O", "2i", 0.3654, 0.2799, 0.5415], ["O", "2i", 0.3714, 0.136, 0.2076], ["O", "2i", 0.4034, 0.5489, 0.1302], ["O", "2i", 0.4285, 0.3977, 0.2839], ["O", "2i", 0.4675, 0.1096, 0.9036]], "relaxed_in": "r²SCAN", "starting_structure": "a measured one from the Crystallography Open Database"}, "values": {"filled_shells": {"H 1s": {"electrons_per_atom": 0.4, "centre_eV": -6.24, "lower_mark_eV": -7.5, "upper_mark_eV": -3.4}, "P 3p": {"electrons_per_atom": 1.2, "centre_eV": -5.28, "lower_mark_eV": -10.0, "upper_mark_eV": -1.7}, "O 2p": {"electrons_per_atom": 5.0, "centre_eV": -2.69, "lower_mark_eV": -6.8, "upper_mark_eV": -0.4}}, "shares_within_0.3_eV_of_the_valence_band_top_percent": {"O 2p": 98, "P 3p": 1, "the rest": 2}, "shares_within_0.3_eV_of_the_conduction_band_bottom_percent": {"H 1s": 15, "O 2p": 4, "P 3p": 1, "the rest": 81}, "shares_of_the_highest_filled_state_percent": {"O 2p": 98, "P 3p": 1, "the rest": 1}, "shares_of_the_lowest_empty_state_percent": {"H 1s": 13, "O 2p": 2, "the rest": 84}}, "ground_state": {"method": "r²SCAN", "program": "our DFT code", "energy_above_hull_meV_per_atom": 30, "magnetic_order": "none"}, "notes_on_the_results": {"notes": ["The rest of the states lies in shells that aren't named, such as most elements' outer s, or in no orbital, as between the atoms. At the conduction-band bottom it is so large that the named shells are a poor description. Most metals' empty p shells aren't projected on, so their neighbours' counts and shares take in part of that weight."]}, "run_times": {"this_property": ["Our DFT code, r²SCAN single point with density of states (58 atoms, 36 k-points, 324-point k-mesh for the density of states): 3.1 min on 16 vCPUs (AMD EPYC)."]}}